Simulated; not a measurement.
{"formula": "Ga2TeSe4", "space_group": "I4/m", "property": "point defect", "of": {"defect": "I on Se's site"}, "method": {"name": "r²SCAN+rVV10 supercell at one k-point, searched from several starting structures in PBEsol, corrected for its size, and set against HSE06's band edges", "program": "VASP 6.6.1, with our DFT code for the band edges and the permittivity, and pydefect 0.10.1 for the correction"}, "notes": ["Charges from +1 to −1 were calculated, in a supercell of 56 atoms whose images lie 12.4 Å apart. There, at one mean-value k-point, away from Γ, VASP relaxed eleven defect structures with PBEsol, and then, with r²SCAN+rVV10, the best at each charge that the defect held. A relaxation stops, often at its first step in the second functional, once it is predicted to gain under 4 meV more in the first or 8 meV in the second, and that gain is counted. One that runs out of steps may have up to 50 meV left. The size correction (after Kumagai and Oba) uses a static permittivity of 10 to 23 by axis.", "I₂ is taken as no richer than at 1000 K and 1 bar, and all else is at 0 K.", "Only the nearest neighbours are listed, so longer bonds may be left out.", "The remaining notes are on the crystal's structure and ground state.", "The gap in r²SCAN+rVV10 is typically 20 to 30% too narrow, by our tests."], "structure": {"cell": {"a": 7.509, "c": 6.402}, "sites": [["Ga", "4d", 0, 0.5, 0.25], ["Te", "2a", 0, 0, 0], ["Se", "8h", 0.1769, 0.3329, 0]], "relaxed_in": "r²SCAN+rVV10", "starting_structure": "a calculated one, made by putting other elements into a structure from the Materials Project or the Crystallography Open Database and relaxing it with the learned potential PET-OMat"}, "values": {"host_band_gap_eV": 2.2, "stable_charges": [1, 0], "further_charges_may_be_stable": true, "transition_levels": [{"charges": "+1/0", "above_valence_band_eV": 1.58, "below_conduction_band_eV": 0.62, "kind": "electron localised at the defect"}], "formation_energy_with_fermi_level_at_valence_band_top_eV": {"+1": 0.78, "0": 2.36, "-1": 4.7}, "formation_energy_with_fermi_level_in_mid_gap_eV": 1.87, "growth_for_these_energies": {"favours_the_defect": "most", "chemical_potentials_from_elements_at_0_K_eV": {"I": -1.06, "Se": -0.09}, "in_equilibrium_with": ["I₂ gas at 1000 K and 1 bar", "elemental Te", "solid Ga₂Se₃ from the Materials Project"]}, "unpaired_electrons": {"+1": 0, "0": 1}, "capture_of_a_carrier": {"charge_before": 0, "captures": "hole", "zero_phonon_line_eV": 1.58, "relaxation_energy_eV": 0.67, "mean_phonon_energy_meV": 16, "huang_rhys_factor": 42.9, "classical_barrier_to_nonradiative_capture_eV": 0.31, "emission_peak_if_radiative_eV": 0.91, "emission_width_at_300_K_eV": 0.45}}, "ground_state": {"method": "r²SCAN+rVV10", "program": "our DFT code", "energy_above_hull_meV_per_atom": 0, "magnetic_order": "none"}, "notes_on_the_results": {"notes": ["Aligned by the mean electrostatic potential, HSE06's valence-band top lies 0.29 eV below r²SCAN+rVV10's, and its conduction-band bottom 0.19 eV above r²SCAN+rVV10's, whose gap is 1.72 eV with the supercell's settings. These values leave out spin–orbit coupling, which hardly changes the ground state's gap. Unless it is said below, a deep level stays put while those edges move, so its depth changes by that edge's shift.", "At the level (+1/0) the electron is localised in an antibonding orbital around one Te (one with 1 I and 3 Se neighbours). Its energy is taken from the orbital that it fills, in the distorted cell with that orbital empty, since r²SCAN would spread it out, and moves with the conduction-band bottom from r²SCAN to HSE06. It isn't known whether the defect can turn negative, since no starting structure put a second electron into the first one's distortion.", "At a charge of +1, it has 2 Ga at 2.70 Å and 1 Te at 3.24 Å, where Se had 2 Ga at 2.43 Å and 1 Te at 2.83 Å. At a charge of 0 the defect has the localised electron. 46% of its orbital is on one Te, with 25% on one Se and 11% on one I nearby. The Te's 3 bonds to Se, of 2.64 to 2.84 Å, change by between −0.03 and +0.43 Å, and its bond to I, of 3.24 Å, lengthens by 0.16 Å.", "At a charge of −1 it or the atoms near it can rearrange, but the best such structure that was found misses being stable by 0.15 eV where it comes nearest: it has 2 Ga at 2.64 to 3.02 Å and 1 Te at 3.18 Å, where Se had 2 Ga at 2.43 Å and 1 Te at 2.83 Å, and one Ga atom has moved 0.7 Å away from the defect's site.", "At a charge of 0 the defect can capture a hole from the valence-band top, which frees 1.58 eV. The atoms then move, by 5.1 amu^½ Å in mass-weighted distance, and give 0.67 eV to phonons, so the emission peaks at 0.91 eV. Of that relaxation, 0.10 eV is the correction for the cell's size, mostly for the ions' polarisation beyond it. The motion and its forces are only those within the cell. By the forces that set off that motion, the phonons' mean energy is 16 meV, and so the Huang–Rhys factor is 43. That makes the band 0.24 eV wide at half its height in the cold, and 0.45 eV at 300 K. The two states' parabolas cross 0.31 eV up, which is the classical barrier to capture without light. Any error in HSE06's gap passes into these energies. Stiff modes rule the phonons' mean energy, so the Huang–Rhys factor is a lower bound. In our tests in GaN, this method's emission peaks were 0.15 to 0.9 eV too low.", "At a charge of −1 the extra electrons spread widely from each of the search's usual starting structures that settled in PBEsol, whose conduction band lies too low. So four distorted starting structures were relaxed again at a k-point where that band lies 0.31 eV higher. The lowest structure that kept those electrons localised was relaxed in r²SCAN+rVV10 at the usual k-point, and kept them there too."], "on_the_method": {"known_error": "Twenty donors' levels were 0.15 eV from measured ones on average, but the seven deeper than 0.1 eV were 0.4 off and the worst 1.4; formation energies were 0.5 eV off for Schottky and Frenkel pairs, nearly all in halides, and a like calculation of neutral oxygen vacancies was 0.8 eV off."}}, "run_times": {"this_property": ["Our DFT code, r²SCAN single point, 2 runs (7 atoms): 6 s (45 k-points) and 11 s (6×6×6 k-mesh) on 4 vCPUs (AMD EPYC).", "Our DFT code, r²SCAN single point with band energies, 3 runs (7 atoms, 45 k-points): from 6 s to 9 s (both of those: bands at 45 k-points) on 4 vCPUs (AMD EPYC), summing to 24 s.", "Our DFT code, HSE06 single point with band energies (7 atoms, 45 k-points, bands at 8 k-points): 3.1 min on 16 vCPUs (Intel Xeon).", "Our DFT code, r²SCAN single point with band energies (7 atoms, 108 k-points, bands at 4 k-points): 7 s on 4 vCPUs (Intel Xeon).", "Our DFT code, r²SCAN DFPT Γ-point phonons, permittivity and Born charges with their ground state (7 atoms, 96 k-points, further k-points of its own for the field's response): 39 s on 16 vCPUs (Intel Xeon).", "pydefect, finite-size charge corrections, 23 runs: 2 to 6 s each on 4 vCPUs (AMD EPYC), summing to 73 s.", "Its runs, timed or not, include those on the perfect crystal, and any on an element, but not those behind its hull of competing phases."]}}